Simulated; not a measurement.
{"formula": "CoRuAlSi", "space_group": "Pmmm", "property": "magnetic ground state among collinear orders", "method": {"name": "r²SCAN", "program": "dft", "known_error": "On metals of V to Ni other than oxides and halides in our tests, it told rightly whether a magnet has a net moment or is an antiferromagnet in 82 of 96, made strong magnets' net moments 14% too large on average, and gave moments to 13 of 22 that have no magnetic order. Its competing phases and elements may have used any of our builds. Put on one zero, their energies agreed within 0.13 meV per atom in nine of ten, but about one magnetic run in fifty ended in another state."}, "notes": ["The moments are spins alone, and a site's is that within a sphere whose radius is about 0.4 of its atom's shortest bond.", "r²SCAN puts the magnetic metals Cr, Fe and Co too low in energy beside many of their compounds, so one that has been made can seem unstable, most of all where that element is among its competing phases.", "Plain r²SCAN's moments in the antiferromagnetic metals that we tested were about right where the measured ones are large, but 1 to 2 μB too high where those are about 2 μB or less. Plain r²SCAN also gives moments, small or large, to many metals that have no magnetic order."], "caution": "Some of these results are doubtful; see the notes after them.", "values": {"magnetic_order": "antiferromagnetic", "kind_of_order_is_decided_in_this_method": false, "net_moment_μB_per_formula_unit": 0.0, "site_moments_μB": {"Co": [0.54, -0.54]}, "list_of_orders": [{"order": "the ground state's order (spins opposed in none of the Co–Co pairs at 4.01 Å and all at 4.03 Å)", "energy_meV_per_magnetic_atom": -5.5}, {"order": "spins opposed in all of the Co–Co pairs at 4.01 Å and none at 4.03 Å", "energy_meV_per_magnetic_atom": -0.7}, {"order": "spins opposed in all of the Co–Co pairs at 4.01 Å and all at 4.03 Å", "energy_meV_per_magnetic_atom": 0.0}, {"order": "parallel spins", "energy_meV_per_magnetic_atom": 0}]}, "structure": {"cell": {"a": 2.912, "b": 4.014, "c": 4.034}, "sites": [["Co", "1a", 0, 0, 0], ["Ru", "1g", 0, 0.5, 0.5], ["Al", "1f", 0.5, 0.5, 0], ["Si", "1d", 0.5, 0, 0.5]], "relaxed_in": "r²SCAN", "starting_structure": "a calculated one from the Alexandria database"}, "ground_state": {"method": "r²SCAN", "program": "dft", "energy_above_hull_meV_per_atom": 35}, "notes_on_the_results": {"notes": ["By their coarse meshes of k-points, the list's energies can be several meV off.", "The magnetic order is undecided, since the lowest states are too close to rank with confidence. The values are for one of them. Spins are parallel out to 4.01 Å, and opposed in all of the Co–Co pairs at 4.03 Å and in none at 4.96 Å. The spins form alternating (001) layers, 4.0 Å apart.", "This is the lowest state found from 11 collinear starts. The list's distances and energies, per Co, are from rougher runs with fewer k-points, on the structure relaxed from parallel spins. With the full k-points, and relaxed only where that promised a gain, this state lies 3.3 meV per Co below parallel spins. Relaxing this order promised next to no gain, so its structure is the one to which the parallel start relaxed. The list leaves out the state without moments, which lies at +15.0."]}}